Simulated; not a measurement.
{"formula": "MgHgTe2", "space_group": "Pmn2_1", "property": "Seebeck coefficient against doping and temperature", "of": {"carriers": "holes"}, "method": {"name": "Boltzmann equation at a constant relaxation time, on HSE06's bands with spin–orbit coupling, as our own script fitted them to its levels and r²SCAN's", "program": "The DFT code and BoltzTraP2 26.3.1", "known_error": "In our tests on 16 doped crystals with gaps under 1 eV in r²SCAN, it missed 66 measured coefficients by 20 μV/K in the median, and nine in ten by under 70. Our checks add no k-points between the lines that a note describes, so a value can occasionally be off by several times what they show, above all where many bands cross near an edge, as in a supercell."}, "notes": ["Each mass is that of one parabolic band with as many holes and the same conductivity or Seebeck coefficient.", "The values without an axis are for grains of all orientations side by side.", "While one sign of carrier conducts, the coefficient depends on how the relaxation time changes with energy, and not on its length. The second set of values has scattering in proportion to the density of states, which in doped crystals missed measurements by more, nearly always falling short, and sometimes had the wrong sign.", "The highest power factor is sought among the dopings of 10¹⁷ to 10²¹ per cm³ that give the coefficient the carriers' own sign, and leave the Fermi level within 0.5 eV of the gap.", "Doping only moves the Fermi level in the static crystal's bands, which is crude at 10²¹ per cm³. Phonon drag and polarons are left out, and whether the crystal can be so doped or so heated isn't calculated.", "The remaining notes are on the crystal's structure and ground state.", "Without spin–orbit coupling, a narrow gap in r²SCAN+rVV10 of a compound of Sb, Te, Hg or Tl can be too wide as well as too narrow.", "With spin–orbit coupling a gap in r²SCAN+rVV10 is usually too narrow, so it needn't be nearer the real one than the gap without."], "values": {"net_doping_per_cm3": [1e+18, 1e+19, 1e+20, 1e+21], "seebeck_coefficient_microvolt_per_K": {"300 K": [440, 257, 122, 25], "600 K": [567, 372, 191, 51], "900 K": [623, 427, 236, 77]}, "seebeck_coefficient_with_scattering_by_density_of_states_microvolt_per_K": {"300 K": [334, 154, 64, 8], "600 K": [472, 280, 126, 20], "900 K": [516, 351, 173, 34]}, "seebeck_coefficient_by_axis_microvolt_per_K": {"a": {"300 K": [429, 245, 116, 18], "600 K": [555, 360, 181, 39], "900 K": [611, 414, 224, 66]}, "b": {"300 K": [467, 287, 141, 37], "600 K": [601, 404, 219, 70], "900 K": [655, 462, 268, 99]}, "c": {"300 K": [467, 280, 129, 29], "600 K": [582, 385, 199, 58], "900 K": [634, 438, 246, 82]}}, "conductivity_over_relaxation_time_1e18_per_ohm_m_s": {"300 K": [0.061, 0.57, 4.8, 34], "600 K": [0.048, 0.48, 4.5, 33], "900 K": [0.043, 0.43, 4.1, 32]}, "conductivity_over_relaxation_time_by_axis_1e18_per_ohm_m_s": {"a": {"300 K": [0.13, 1.2, 9.0, 53], "600 K": [0.092, 0.9, 8.1, 51], "900 K": [0.077, 0.76, 7.2, 48]}, "b": {"300 K": [0.016, 0.16, 1.7, 20], "600 K": [0.017, 0.17, 1.7, 19], "900 K": [0.018, 0.18, 1.8, 19]}, "c": {"300 K": [0.039, 0.38, 3.7, 31], "600 K": [0.036, 0.36, 3.5, 30], "900 K": [0.034, 0.34, 3.4, 28]}}, "undoped_seebeck_coefficient_microvolt_per_K": {"600 K": -600, "900 K": -400}, "undoped_seebeck_coefficient_with_scattering_by_density_of_states_microvolt_per_K": {"600 K": -954, "900 K": -636}, "undoped_seebeck_coefficient_by_axis_microvolt_per_K": {"a": {"600 K": -412, "900 K": -287}, "b": {"600 K": -851, "900 K": -558}, "c": {"600 K": -653, "900 K": -420}}, "undoped_conductivity_over_relaxation_time_1e18_per_ohm_m_s": {"600 K": 4.9e-05, "900 K": 0.0037}, "undoped_conductivity_over_relaxation_time_by_axis_1e18_per_ohm_m_s": {"a": {"600 K": 6.6e-05, "900 K": 0.0048}, "b": {"600 K": 4e-05, "900 K": 0.003}, "c": {"600 K": 4.2e-05, "900 K": 0.0032}}, "undoped_carriers_of_each_sign_per_cm3": {"600 K": 190000000000000.0, "900 K": 1.6e+16}, "fermi_level_below_the_valence_band_top_eV": {"300 K": [-0.06, 0.0, 0.1, 0.35], "600 K": [-0.2, -0.08, 0.06, 0.34], "900 K": [-0.36, -0.18, 0.02, 0.33]}, "conductivity_mass_in_electron_masses": {"300 K": [0.46, 0.49, 0.59, 0.82], "600 K": [0.58, 0.59, 0.63, 0.85], "900 K": [0.66, 0.66, 0.69, 0.89]}, "seebeck_mass_in_electron_masses": {"300 K": [0.66, 0.72, 1.0, 0.82], "600 K": [0.89, 0.9, 0.95, 0.86], "900 K": [0.92, 0.93, 0.94, 0.89]}, "highest_power_factor_over_relaxation_time_1e10_W_per_m_K2_s": {"300 K": 7.2, "600 K": 17, "900 K": 27}, "doping_at_that_power_factor_per_cm3": {"300 K": 1e+20, "600 K": 2e+20, "900 K": 3e+20}, "seebeck_coefficient_at_that_power_factor_microvolt_per_K": {"300 K": 112, "600 K": 150, "900 K": 160}, "gap_of_these_bands_eV": 1.14}, "structure": {"cell": {"a": 4.598, "b": 9.135, "c": 6.483}, "sites": [["Mg", "2a", 0, 0.1231, 0], ["Hg", "2a", 0, 0.6255, 0.0043], ["Te", "2a", 0, 0.3714, 0.2505], ["Te", "2a", 0, 0.8793, 0.2586]], "relaxed_in": "r²SCAN+rVV10", "starting_structure": "a calculated one from the Alexandria database"}, "ground_state": {"method": "r²SCAN+rVV10", "program": "dft", "energy_above_hull_meV_per_atom": 12, "magnetic_order": "none"}, "notes_on_the_results": {"notes": ["The bands are r²SCAN's, corrected by a fit to HSE06's own levels at 38 k-points. Near the edges the fit misses a point that is left out of it by about 4 meV, on average.", "The bands have a gap of 1.14 eV, against a gap of 0.83 eV in r²SCAN with spin–orbit coupling.", "Within 0.3 eV of their top, the valence bands have maxima at Γ (one valley) and at Γ (one valley, 0.08 eV lower).", "The sums count the calculated bands' states within 1.2 eV of the band edges, with BoltzTraP2's limit on the Fermi function's argument (fd._FD_XMAX) set to 60. For the second set, our script finds the mean squared velocity at each energy in bins of 0.005 meV, on up to eight randomly shifted k-meshes.", "BoltzTraP2 interpolated the bands from 572 k-points that symmetry leaves distinct, and misses further points near the edges by about 1 meV. The crystal's lattice planes lie up to 9.1 Å apart, so each k-point near a band edge was put on a line of 16 across the zone, at right angles to those planes. As a check, the sums were repeated with lines of half as many, and with a Fourier series that is smoother from one line to the next, each time with other random shifts. That changes the given tables of Seebeck coefficients and conductivities by 2% or less, with a coefficient's size taken as at least 86 μV/K and at most 500.", "At 900 K and light doping, the undoped crystal's own electrons and holes shrink the second set's values. Those values then hang on the gap.", "The undoped values hang on the gap, and the coefficient above all on the assumption that electrons and holes have the same relaxation time. At 600 and 900 K they hold only for a perfect crystal, since a real one's defects can outnumber so few carriers. At 300 K so few carriers cross the gap that they aren't given."]}, "run_times": {"this_property": ["r²SCAN single point, 2 runs (8 atoms): 10 s (36 k-points) and 19 s (140 k-points) on 4 vCPUs (AMD EPYC).", "r²SCAN single point with band energies, 2 runs (8 atoms, 36 k-points): 16 s (bands at 15 k-points) and 27 s (bands at 78 k-points) on 4 vCPUs (AMD EPYC).", "r²SCAN+SOC single point with band energies, 4 runs (8 atoms, 36 k-points): from 18 s (bands at 31 k-points) to 33 s (bands at 69 k-points) on 16 vCPUs (AMD EPYC), summing to 98 s.", "r²SCAN+SOC single point with band energies, 2 runs (8 atoms, 36 k-points): 19 s (bands at 4 k-points) and 30 s (bands at 8 k-points) on 4 vCPUs (AMD EPYC).", "Gaussian-process model of a hybrid's correction to the bands, 3 runs: 1 to 2 s each on 4 vCPUs (AMD EPYC), summing to 5 s.", "HSE06+SOC single point with band energies, 2 runs (8 atoms, 18 k-points, light settings): 2.8 min (bands at 12 k-points) and 4.5 min (bands at 18 k-points) on 16 vCPUs.", "r²SCAN+SOC single point with band energies, 4 runs (8 atoms, 36 k-points, bands at 100 k-points): 94 s to 2.0 min each on 16 vCPUs (Intel Xeon), summing to 7.0 min.", "BoltzTraP2, band interpolation and Boltzmann transport, 3 runs (8 atoms, 12 bands): from 30 s (381 irreducible k-points) to 40 s (572 irreducible k-points) on 4 vCPUs (AMD EPYC), summing to 1.7 min.", "BoltzTraP2, band interpolation and search for valleys (8 atoms, 12 bands, 178 irreducible k-points): 7 s on 4 vCPUs (AMD EPYC).", "Together these used 4.5 vCPU-hours."]}}